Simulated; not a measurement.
{"step": "SiI4* → SiI3* + I*", "face": "tetragonal MoSi₂(112)", "about": "Part of a network of reactions for the thermal atomic layer deposition of MoSi2 on itself. The slab was cut from the crystal at rev-vdW-DF2's lattice (a = 3.215, c = 7.867 Å), and is 8.3 Å thick, with its lowest 57% of atoms held and Si outermost. In rev-vdW-DF2 it had the lowest surface energy of 19 endings of 9 low-index faces that aren't polar, each in its smallest cell, at chemical potentials midway between those of the film's equilibria with its two neighbouring solids. In rev-vdW-DF2's tests of this slab with Cl, CO and an adatom, a finer k-mesh than the energies' moved an energy of adsorption by up to 0.02 eV (1.8%), a wider cell (where the site was the same) by 0.03 eV (2.3%), and more held layers by 0.09 eV (7.4%), where the percentages are of those energies' mean size. Its outer atoms shift off their symmetric places, in patterns that lie within 0.02 eV a cell of one another. The film is taken to be this form of the crystal, though it may grow in another, or be amorphous.", "method": "Plane-wave PAW DFT in our DFT code. rev-vdW-DF2 made the structures and vibrations, from starts that learned potentials proposed, and r²SCAN+rVV10, optB88-vdW and RPBE are single points on those structures. optB88-vdW is close kin to rev-vdW-DF2, so their agreement shows little, and RPBE has no dispersion, so it binds large fragments too weakly. A star marks what is adsorbed. Each fragment is alone in its cell on a clean face, where a film that grows is crowded and rough. Energies are electronic, with no zero-point energy unless they say so. The slab is Mo24Si60, with its lowest 48 atoms held, in a cell of 1.24 nm² by 27.5 Å, with a dipole correction. Its k-mesh is 2×2 shifted for structures and 3×3 for energies, which are extrapolated from a Gaussian smearing of 0.2 eV. Each energy had a search for lower electronic states. rev-vdW-DF2's also tested for a magnet, and the other methods have spin only where it found one. Wavenumbers are with the slab held still, so by the reduced mass the stretch of a bond to one of its atoms is too low, by up to about half where that atom is much the lighter. Reactants and products are each at their lowest found, and apart, from runs that aren't among those timed here. For a metal complex that any cycle doses, a whole silane, H2, O2, O3 and N2O, that is only among the forms in which it lands from the gas. Free molecules and solids were relaxed in rev-vdW-DF2 too, in cells and meshes of their own, and each method has one cutoff for them and the slab. Atoms count as bonded within 1.22 times the sum of their covalent radii plus 0.1 Å, and hollows of different stacking aren't told apart.", "search": "The learned potential PET-MAD began 18 scans and 40 guesses with the bonds half made, and refined the lowest, which it also tried at 24 other places. Another learned potential climbed from 32 copies of the lowest tops. DFT tried 2 of the lowest paths, and a lower one may exist. Moves between sites and conformers are taken to be faster than the step. One calculator jumped between all these structures, which is the likely cause of any warning on its trajectory's energy.", "known_errors": ["Against 15 barriers of small molecules on Ru, Rh, Ir and NiAl, derived from measurements (three are those of functionals that match molecular beams, one of them RPBE), the mean absolute error was 0.41 eV (46% of the mean size) in rev-vdW-DF2, 0.50 (55%) in r²SCAN+rVV10, 0.35 (39%) in optB88-vdW and 0.16 (18%) in RPBE. On average rev-vdW-DF2 put the 7 from the gas 0.56 eV (77%) too low, the 5 splittings on the surface 0.29 eV (31%) too low and the 3 recombinations 0.28 eV (22%) too high. In rev-vdW-DF2, 29 differences between them of over 0.2 eV (0.87 on average) were 58% off, and 86% had the right sign. So rev-vdW-DF2 missed our pass mark (0.2 eV and 25%, with differences under 50% off and 85% right in sign). RPBE met it. Trends between faces are barely tested. No measured case had a halogen, a precursor or a large ligand, or was on Mo or a silicide.", "A random 162 steps were searched again on PET-MAD alone, about three times as hard and from another seed. In rev-vdW-DF2 its top was over 0.1 eV lower (about 14% of a typical barrier) in 24, and that much higher in 11. Only 10 of the lower ones were converged saddles that lead to the products, and those were at most 0.5 eV lower.", "As a test of the program alone, VASP made r²SCAN+rVV10 single points on the same structures for 1099 steps of smaller fragments without spin. Its barriers differed from our DFT code's by a mean 0.004 eV (0.6% of their mean size), and by at most 0.03."], "outcome": "The top is a saddle that was converged on DFT's forces, with a negative curvature along its mode. DFT relaxations from its two sides gave the structures before and after it. Those could stop at 0.05 eV/Å, so either may be a shelf and no true minimum. The saddle's mode hardly changes the reacting I–Si distance, so it's mainly another motion, such as a turn, a slide or an approach to the slab.", "reaction_energy_eV": {"rev-vdW-DF2": -0.43, "r²SCAN+rVV10": -0.68, "optB88-vdW": -0.48, "RPBE": -0.58, "range": "0.25 eV, 46% of their mean size (0.25 eV without RPBE)", "signs": "agree"}, "in_rev-vdW-DF2": {"apart": {"SiI4*": "I to 1 Si (×3)", "I*": "I to 1 Si", "SiI3*": "Si to 1 Si"}, "along_the_path": {"before": {"eV_against_the_top_on_the_structures_mesh": -0.65, "parting_I1–Si2_Å": 2.77, "bonded": "I to 1 Si (×3)"}, "top": {"eV_against_the_top_on_the_structures_mesh": 0.0, "parting_I1–Si2_Å": 3.12, "bonded": "I to 1 Si (×2)"}, "after": {"eV_against_the_top_on_the_structures_mesh": -0.64, "parting_I1–Si2_Å": 3.46, "bonded": "I to 1 Si (×3); Si to 1 Si"}}, "at_the_top": {"bonds_to_the_slab_Å": {"I1–Si(s)": [2.57], "I3–Si(s)": [2.56]}, "own_bonds_Å": {"I1–Si2": 3.12, "Si2–I4": 2.71, "Si2–I5": 2.53}, "bader_charge_e": -0.81, "bader_charges_e": {"I1": -0.37, "Si2": 0.75, "I3": -0.39, "I4": -0.39, "I5": -0.42}, "work_function_eV": {"clean": 4.58, "with_it": 5.21}, "largest_move_of_a_slab_atom_Å": 0.12, "wavenumbers_cm-1": "33i 15 20 27 28 40 42 44 62 77 107 121 156 198 304", "structure_Å": "I1 0.00 0.00 2.65; Si2 -0.49 3.08 2.75; I3 -3.64 3.47 2.64; I4 1.44 4.99 2.75; I5 -0.67 2.90 5.26; Si(s) -0.17 -0.02 0.08; Si(s) -3.47 3.25 0.09"}}, "notes": ["SiI4* is taken as it lands from the gas, with no full bond from its Si to the slab. A form with one may be much lower, and may be the one in which it lands on another face."], "run_times": ["a search for a fragment's poses with the learned potential PET-MAD (89 atoms): 675 s on 16 vCPUs (AMD EPYC).", "a search for a step's saddles with the learned potential PET-MAD (89 atoms): 1,298 s on 16 vCPUs (AMD EPYC).", "rev-vdW-DF2 search for a saddle and its ends in our DFT code, with the learned potential PET-MAD choosing the steps, 3 runs (89 atoms): 240 to 3,797 s each on 16 vCPUs (AMD EPYC).", "rev-vdW-DF2 relaxation of a slab in our DFT code (84 atoms): 23 s on 16 vCPUs (AMD EPYC).", "rev-vdW-DF2 single point on a slab in our DFT code, with a search for lower electronic states, 3 runs (84 to 89 atoms): 18 to 319 s each on 16 vCPUs (AMD EPYC).", "r²SCAN+rVV10 single point on a slab in our DFT code, with a search for lower electronic states, 2 runs (84 to 89 atoms): 123 to 202 s each on 16 vCPUs (AMD EPYC).", "optB88-vdW single point on a slab in our DFT code, with a search for lower electronic states, 2 runs (84 to 89 atoms): 34 to 63 s each on 16 vCPUs (AMD EPYC).", "RPBE single point on a slab in our DFT code, with a search for lower electronic states, 2 runs (84 to 89 atoms): 23 to 56 s each on 16 vCPUs (AMD EPYC).", "searches for saddles and their ends with a learned potential, and not DFT (89 atoms): 24 s on one shared H100.", "rev-vdW-DF2 force constants of an adsorbate by finite differences in our DFT code (89 atoms): 491 s on 16 vCPUs (AMD EPYC)."]}